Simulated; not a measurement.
{"formula": "K3Na(SO4)2", "space_group": "P-3m1", "property": "Seebeck coefficient against doping and temperature", "of": {"carriers": "electrons"}, "method": {"name": "Boltzmann equation at a constant relaxation time, on r²SCAN's bands with spin–orbit coupling", "program": "The DFT code and BoltzTraP2 26.3.1", "known_error": "In our only tests with gaps over 1 eV in r²SCAN, on three oxides and TiCoSb, whose gaps reach 2.2 eV, it fell short of all 14 measured coefficients, typically by a third."}, "notes": ["BoltzTraP2 interpolated the bands from 49 k-points that symmetry leaves distinct, and misses further points near the edges by about 2 meV.", "Each mass is that of one parabolic band with as many electrons and the same conductivity or Seebeck coefficient.", "The values without an axis are for grains of all orientations side by side.", "While one sign of carrier conducts, the coefficient depends on how the relaxation time changes with energy, and not on its length. The second set of values has scattering in proportion to the density of states, which in doped crystals missed measurements by more, nearly always falling short, and sometimes had the wrong sign.", "The highest power factor is sought among the dopings of 10¹⁷ to 10²¹ per cm³ that give the coefficient the carriers' own sign, and leave the Fermi level within 0.5 eV of the gap.", "Doping only moves the Fermi level in the static crystal's bands, which is crude at 10²¹ per cm³. Phonon drag and polarons are left out, and whether the crystal can be so doped or so heated isn't calculated.", "The remaining notes are on the crystal's structure and ground state.", "The gap in r²SCAN is typically 20 to 30% too narrow, by our tests."], "caution": "Some of these results are doubtful; see the notes after them.", "structure": {"cell": {"a": 5.661, "c": 7.289}, "sites": [["K", "1a", 0, 0, 0], ["K", "2d", "1/3", "2/3", 0.3257], ["Na", "1b", 0, 0, 0.5], ["S", "2d", "1/3", "2/3", 0.7682], ["O", "2d", "1/3", "2/3", 0.9689], ["O", "6i", 0.191, 0.809, 0.6961]], "relaxed_in": "r²SCAN", "starting_structure": "a measured one from the Crystallography Open Database"}, "values": {"net_doping_per_cm3": [1e+18, 1e+19, 1e+20, 1e+21], "seebeck_coefficient_microvolt_per_K": {"300 K": [-408, -216, -70, null], "600 K": [-497, -302, -127, null], "900 K": [-551, -354, -170, null]}, "seebeck_coefficient_with_scattering_by_density_of_states_microvolt_per_K": {"300 K": [-359, -174, -46, null], "600 K": [-450, -256, -91, null], "900 K": [-502, -306, -128, null]}, "seebeck_coefficient_by_axis_microvolt_per_K": {"a": {"300 K": [-408, -216, -70, null], "600 K": [-498, -302, -127, null], "900 K": [-551, -354, -170, null]}, "c": {"300 K": [-408, -216, -69, null], "600 K": [-497, -301, -126, null], "900 K": [-550, -353, -169, null]}}, "conductivity_over_relaxation_time_1e18_per_ohm_m_s": {"300 K": [0.054, 0.54, 5.3, null], "600 K": [0.053, 0.53, 5.2, null], "900 K": [0.052, 0.52, 5.1, null]}, "conductivity_over_relaxation_time_by_axis_1e18_per_ohm_m_s": {"a": {"300 K": [0.054, 0.53, 5.2, null], "600 K": [0.053, 0.52, 5.1, null], "900 K": [0.052, 0.52, 5.1, null]}, "c": {"300 K": [0.056, 0.56, 5.4, null], "600 K": [0.055, 0.54, 5.3, null], "900 K": [0.053, 0.53, 5.2, null]}}, "fermi_level_above_the_conduction_band_bottom_eV": {"300 K": [-0.06, 0.01, 0.15, null], "600 K": [-0.17, -0.04, 0.13, null], "900 K": [-0.3, -0.12, 0.11, null]}, "conductivity_mass_in_electron_masses": {"300 K": [0.52, 0.52, 0.54, null], "600 K": [0.53, 0.53, 0.54, null], "900 K": [0.54, 0.54, 0.55, null]}, "seebeck_mass_in_electron_masses": {"300 K": [0.51, 0.51, 0.51, null], "600 K": [0.52, 0.52, 0.52, null], "900 K": [0.52, 0.52, 0.53, null]}, "highest_power_factor_over_relaxation_time_1e10_W_per_m_K2_s": {"300 K": 3.0, "600 K": 8.3, "900 K": 15}, "doping_at_that_power_factor_per_cm3": {"300 K": 3e+19, "600 K": 9e+19, "900 K": 2e+20}, "seebeck_coefficient_at_that_power_factor_microvolt_per_K": {"300 K": -130, "600 K": -132, "900 K": -131}, "gap_of_these_bands_eV": 6.36}, "ground_state": {"method": "r²SCAN", "program": "dft", "energy_above_hull_meV_per_atom": 0, "magnetic_order": "none"}, "notes_on_the_results": {"notes": ["The bands have a gap of 6.36 eV, against a gap of 6.37 eV without spin–orbit coupling.", "Within 0.3 eV of their bottom, the conduction bands have minima at Γ (one valley).", "A null Seebeck coefficient at one doping is where the Fermi level would lie over 0.5 eV beyond the gap, which wasn't calculated."]}, "run_times": {"this_property": ["r²SCAN+SOC single point with band energies, 3 runs (14 atoms, 4×4×4 k-mesh): from 9 s (bands at 3 k-points) to 17 s (bands at 55 k-points) on 16 vCPUs (AMD EPYC), summing to 37 s.", "BoltzTraP2, band interpolation and Boltzmann transport (14 atoms, 7 bands, 49 irreducible k-points): 5 s on 4 vCPUs (AMD EPYC).", "BoltzTraP2, band interpolation and search for valleys (14 atoms, 7 bands, 49 irreducible k-points): 3 s on 4 vCPUs (AMD EPYC).", "Together these used 10 vCPU-minutes."]}}